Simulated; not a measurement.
{"formula": "YbAgGe", "space_group": "P-62m", "property": "relaxed structure and ground state", "method": {"name": "r²SCAN", "program": "dft", "spin_orbit_shift_from": {"band gap": "r²SCAN+SOC", "formation energy": "r²SCAN+SOC"}, "in_general": "The crystal is relaxed with density functional theory in a plane-wave PAW code, using r²SCAN, a meta-GGA functional, with spin. DFT starts from a learned potential's guess (PET-MAD or PET-OMat) where that lies near the starting structure, and from the starting structure too where the guess goes far. A few collinear magnetic orders are tried wherever a moment survives, and the relaxation keeps the starting symmetry unless such an order lowers it. All this is at 0 K, for perfectly ordered crystals, without zero-point energy, spin–orbit coupling, a Hubbard U or long-range dispersion forces.", "caveats": ["r²SCAN binds trivalent Yb too weakly, by about 0.6 eV for each Yb atom beyond its usual error, and divalent YbCl₂ by 0.4, in our tests against measurement. It also puts Yb's filled 4f levels too high, which narrows the gap of a compound of divalent Yb or closes it."]}, "notes": ["r²SCAN binds trivalent Yb too weakly, by about 0.6 eV for each Yb atom beyond its usual error, and divalent YbCl₂ by 0.4, in our tests against measurement. It also puts Yb's filled 4f levels too high, which narrows the gap of a compound of divalent Yb or closes it."], "caution": "Some of these results are doubtful; see the notes after them.", "values": {"volume_Å3_per_atom": 20.61, "density_g_per_cm3": 9.49, "formation_energy_eV_per_atom": -0.567, "cohesive_energy_eV_per_atom": 3.49, "band_gap_eV": 0.0, "formation_energy_with_spin_orbit_eV_per_atom": -0.59, "band_gap_with_spin_orbit_eV": 0.0, "magnetic_order": "ferromagnetic", "net_spin_moment_μB_per_formula_unit": 0.42, "largest_atomic_spin_moment_μB": 0.36}, "structure": {"cell": {"a": 7.108, "c": 4.239}, "sites": [["Yb", "3f", 0.4215, 0, 0], ["Ag", "3g", 0.7535, 0, 0.5], ["Ge", "1a", 0, 0, 0], ["Ge", "2d", "1/3", "2/3", 0.5]], "relaxed_in": "r²SCAN", "starting_structure": "a measured one from the Crystallography Open Database", "before_relaxation": {"space_group": "P-62m", "cell": {"a": 7.052, "c": 4.139}, "sites": [["Yb", "3f", 0.4184, 0, 0], ["Ag", "3g", 0.7499, 0, 0.5], ["Ge", "1a", 0, 0, 0], ["Ge", "2d", "1/3", "2/3", 0.5]]}}, "measured": ["Measured at an unlisted temperature: a = 7.052 Å and c = 4.139 Å (Zeitschrift für Kristallographie 212, 58, 1997; COD 8103393). The relaxed volume is 4.0% larger. In the measured cell, the relaxed fractional coordinates put every atom within 0.03 Å of its measured place."], "notes_on_the_results": {"notes": ["Relaxed YbAgGe: space group P-62m, 9 atoms in the primitive cell, 20.61 Å³ per atom, 9.49 g/cm³", "Neighbours: Yb has 5 Ge at 3.00 Å, 6 Ag (2 at 3.17 and 4 at 3.36 Å) and 4 Yb at 3.68 Å. Ag has 4 Ge (2 at 2.73 and 2 at 2.75 Å), 2 Ag at 3.03 Å and 6 Yb (2 at 3.17 and 4 at 3.36 Å). Ge1 has 6 Ag at 2.75 Å and 3 Yb at 3.00 Å. Ge2 has 3 Ag at 2.73 Å and 6 Yb at 3.00 Å.", "Formation energy: −0.567 eV per atom, from fcc Yb (space group Fm-3m), fcc Ag (space group Fm-3m) and Ge (space group Fd-3m).", "Magnetism: undecided, since the lowest states are too close to rank with confidence. One has opposed spins and no net moment, and the results here are for another, which is ferromagnetic, with a net moment of 0.42 μB per formula unit (μ₀M = 0.079 T). The moments within atomic spheres, whose radii are about 0.4 of each atom's shortest bond and so grow with it, are Yb 0.36 μB. DFT often gives a metal weak moments that the real one lacks, so these may not be real.", "This is the lowest state found from seven collinear starts. On the structure relaxed from parallel spins, rougher runs with fewer k-points give the states these energies in meV per Yb, by the share of Yb–Yb pairs that are opposed: parallel, 0; 2/3 at 3.68 Å, none at 4.24 Å and 2/3 at 5.19 Å, +0.6; 2/3 at 3.68 Å, none at 4.24 Å and none at 5.19 Å, +1.4; no moments, +2.3. With the full k-points, and relaxed only where that promised a gain, the best other state lies 0.6 meV per Yb higher. The list leaves out further states, from +2.4 up.", "Band gap (r²SCAN): none, so it is a metal. The density of states at the Fermi level, averaged over about 0.1 eV, is 1.73 per eV per atom. Its spin polarisation is 71%, in favour of the minority spin.", "In r²SCAN it is a metal with spin–orbit coupling and without it. The coupling raises the density of states at the Fermi level by 0.39 per eV per atom, to 2.12.", "Spin moments in μB with the coupling (and without it, on the same k-mesh), started from the ground state's own along c: Yb 0.24 (0.39), net 0.30 (0.48) per formula unit. Orbital moments aren't counted.", "In r²SCAN the coupling lowers the formation energy by 0.023 eV per atom, to −0.590."]}, "run_times": {"this_calculation": ["r²SCAN single point, 11 runs: from 16 s (9 atoms, 225 k-points, light settings) to 8.3 min (9 atoms, 576 k-points, spin-polarised) on 4 vCPUs, summing to 33 min.", "r²SCAN single point, 4 runs (spin-polarised): from 86 s (18 atoms, 162 k-points, light settings) to 7.1 min (9 atoms, 576 k-points) on 16 vCPUs, summing to 19 min.", "r²SCAN single point (18 atoms, 288 k-points, spin-polarised): 10 min on 32 vCPUs (AMD EPYC).", "r²SCAN relaxation (9 atoms, 225 k-points, spin-polarised, 6 steps): 3.1 min on 16 vCPUs (Intel Xeon).", "r²SCAN single point, with its SCF unconverged (18 atoms, 288 k-points, spin-polarised): 6.5 min on 16 vCPUs (AMD EPYC).", "r²SCAN single point with band energies (9 atoms, 576 k-points, bands at 134 k-points, spin-polarised): 84 s on 16 vCPUs (AMD EPYC).", "r²SCAN single point with density of states (9 atoms, 112 k-points, 896-point k-mesh for the density of states, spin-polarised): 39 s on 16 vCPUs (Intel Xeon).", "r²SCAN+SOC single point with density of states (9 atoms, 112 k-points, 896-point k-mesh for the density of states): 5.5 min on 16 vCPUs (Intel Xeon).", "Together these used 17 vCPU-hours."]}}